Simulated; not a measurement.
{"fragment": "Al(CH3CH(CH2)CH3)3I", "formula": "AlC12H27I", "abbreviations": {"CH3CH(CH2)CH3": "isobutyl, C4H9"}, "face": "θ-CuAl₂(001)", "about": "Part of a network of reactions for the thermal atomic layer deposition of CuAl2 on itself. The slab was cut from the crystal at rev-vdW-DF2's lattice (a = 6.044, c = 4.870 Å), and is 7.1 Å thick, with its lowest 55% of atoms held and Al outermost. In rev-vdW-DF2 it had the lowest surface energy of 29 endings of 9 low-index faces that aren't polar, each in its smallest cell, at chemical potentials midway between those of the film's equilibria with its two neighbouring solids. In rev-vdW-DF2's tests of this slab with Cl, CO and an adatom, a finer k-mesh than the energies' moved an energy of adsorption by up to 0.07 eV (5.8%), a wider cell (where the site was the same) by 0.02 eV (1.8%), and more held layers by 0.10 eV (8.0%), where the percentages are of those energies' mean size. The film is taken to be this form of the crystal, though it may grow in another, or be amorphous.", "method": "Plane-wave PAW DFT. rev-vdW-DF2 made the structures and vibrations, from starts that learned potentials proposed, and r²SCAN+rVV10, optB88-vdW and RPBE are single points on those structures. optB88-vdW is close kin to rev-vdW-DF2, so their agreement shows little, and RPBE has no dispersion, so it binds large fragments too weakly. A star marks what is adsorbed. Each fragment is alone in its cell on a clean face, where a film that grows is crowded and rough. Energies are electronic, with no zero-point energy unless they say so. The slab is Al80Cu30, with its lowest 60 atoms held, in a cell of 1.83 nm² by 27.5 Å, with a dipole correction. Its k-mesh is 2×2 shifted for structures and 3×3 for energies, which are extrapolated from a Gaussian smearing of 0.2 eV. Each energy had a search for lower electronic states. rev-vdW-DF2's also tested for a magnet, and the other methods have spin only where it found one. Free molecules and solids were relaxed in rev-vdW-DF2 too, in cells and meshes of their own, and each method has one cutoff for them and the slab. Atoms count as bonded within 1.22 times the sum of their covalent radii plus 0.1 Å, and hollows of different stacking aren't told apart. Wavenumbers are with the slab held still, so by the reduced mass the stretch of a bond to one of its atoms is too low, by up to about half where that atom is much the lighter.", "search": "The learned potential PET-MAD relaxed 112 starts, which were made by docking it at random sites. It then tried 96 changes to the lowest. Another learned potential relaxed 144 more starts. DFT relaxed 4 of the proposed structures.", "known_errors": ["Against 9 binding energies of H, O and small molecules on Ru, Rh and Ir, derived from measurements, the mean absolute error was 0.33 eV (29% of the mean size) in rev-vdW-DF2, 0.49 (43%) in r²SCAN+rVV10, 0.33 (29%) in optB88-vdW and 0.29 (25%) in RPBE. In rev-vdW-DF2, all of them were too strong. RPBE's error is mostly that of NH₃ and two alkanes, which it binds too weakly or not at all. In rev-vdW-DF2, 7 differences between them of over 0.2 eV (0.61 on average) were 25% off, and 100% had the right sign. So rev-vdW-DF2 missed our pass mark (0.2 eV and 25%, with differences under 50% off and 85% right in sign). Trends between faces are barely tested. No measured case had a halogen, a precursor or a large ligand, or was on Mo or a compound.", "In all 26 whole reactions that were checked against tabulated enthalpies (of metal halides, carbonyls and RuO₄), all four methods put the way from the gaseous precursor to the film too far uphill, by a mean 1.6 to 1.9 eV a molecule (47% to 57% of the mean size). Their spread doesn't show this error, and how it's shared among the steps is unknown.", "A random 75 early fragments were searched again, about three times as hard and from another seed. In rev-vdW-DF2 that found a state over 0.1 eV lower (3% of a mean formation energy) in 6 of them, by at most 0.8 eV. The larger ones among them had had about 50 to 65 starts on PET-MAD, where later ones have 112."], "first_starts_that_became_something_else_on_PET-MAD": {"Al(CH3CH(CH2)CH3)3* + I*": 26, "Al(CH3CH(CH2)CH3)2I* + CH3CH(CH2)CH3*": 13, "Al(CH3CH(CH2)CH3)I* + 2 CH3CH(CH2)CH3*": 1, "Al(CH3CH(CH2)CH3)2* + CH3CH(CH2)CH3* + I*": 1}, "formation_energy_eV": {"reaction": "Al(solid) + 12 CH4(g) + HI(g) → Al(CH3CH(CH2)CH3)3I* + 11 H2(g)", "rev-vdW-DF2": 4.83, "r²SCAN+rVV10": 5.75, "optB88-vdW": 4.32, "RPBE": 8.58, "range": "4.26 eV, 73% of their mean size (1.43 eV without RPBE)", "signs": "agree"}, "in_rev-vdW-DF2": {"bonded": "I to 1 Al", "bonds_to_the_slab_Å": {"I41–Al(s)": [2.77]}, "own_bonds_Å": {"Al1–C2": 1.99, "C2–C5": 1.55, "C5–C7": 1.53, "C5–C11": 1.53, "Al1–C15": 2.05, "C15–C18": 1.53, "C18–C20": 1.53, "C18–C24": 1.53, "Al1–C28": 1.99, "C28–C31": 1.54, "C31–C33": 1.53, "C31–C37": 1.53, "Al1–I41": 2.82}, "bader_charge_e": -0.88, "bader_charges_e": {"Al1": 2.22, "C2": -0.66, "C5": 0.08, "C7": 0.01, "C11": 0.02, "C15": -0.66, "C18": 0.07, "C20": 0.02, "C24": 0.02, "C28": -0.66, "C31": 0.09, "C33": 0.03, "C37": 0.02, "I41": -0.73}, "work_function_eV": {"clean": 4.06, "with_it": 4.31}, "largest_move_of_a_slab_atom_Å": 0.27, "poses_and_their_eV_above_it_on_the_structures_mesh": [["I to 1 Al", 0.0], ["I to 1 Al", 0.04], ["I to 1 Al", 0.06]], "structure_Å": "Al1 0.00 0.00 4.31; C2 0.83 -1.74 4.82; H3 1.66 -1.56 5.53; H4 0.05 -2.23 5.43; C5 1.30 -2.70 3.71; H6 0.76 -2.48 2.76; C7 2.80 -2.53 3.42; H8 3.39 -2.78 4.31; H9 3.12 -3.18 2.60; H10 3.04 -1.49 3.15; C11 1.01 -4.17 4.05; H12 1.35 -4.84 3.24; H13 1.54 -4.46 4.97; H14 -0.07 -4.34 4.20; C15 -1.33 -0.20 2.77; H16 -1.43 0.85 2.41; H17 -0.71 -0.79 2.06; C18 -2.68 -0.86 3.01; H19 -3.19 -1.03 2.02; C20 -3.63 0.04 3.80; H21 -3.24 0.24 4.81; H22 -3.76 1.02 3.30; H23 -4.63 -0.43 3.90; C24 -2.55 -2.24 3.65; H25 -1.85 -2.88 3.08; H26 -3.53 -2.76 3.67; H27 -2.18 -2.18 4.68; C28 -0.43 1.30 5.76; H29 -1.43 1.04 6.14; H30 0.26 1.07 6.60; C31 -0.40 2.82 5.49; H32 0.63 3.09 5.19; C33 -0.72 3.61 6.77; H34 -0.65 4.70 6.60; H35 -1.74 3.39 7.11; H36 -0.03 3.35 7.58; C37 -1.34 3.24 4.36; H38 -1.05 2.78 3.40; H39 -2.38 2.93 4.58; H40 -1.33 4.33 4.22; I41 1.99 1.42 2.91; Al(s) 1.66 0.74 0.24"}, "run_times": ["a search for a fragment's poses with the learned potential PET-MAD (151 atoms): 1,490 s on 16 vCPUs (AMD EPYC).", "relaxations with a learned potential, and not DFT (151 atoms): 63 s on one shared H100.", "rev-vdW-DF2 relaxation of a slab, 5 runs (110 to 151 atoms): 31 to 464 s each on 16 vCPUs (AMD EPYC, Intel Xeon).", "rev-vdW-DF2 single point on a slab, with a search for lower electronic states, 3 runs (110 to 151 atoms): 26 to 293 s each on 16 vCPUs (AMD EPYC).", "r²SCAN+rVV10 single point on a slab, with a search for lower electronic states, 2 runs (110 to 151 atoms): 165 to 220 s each on 16 vCPUs (AMD EPYC).", "optB88-vdW single point on a slab, with a search for lower electronic states, 2 runs (110 to 151 atoms): 61 to 213 s each on 16 vCPUs (AMD EPYC, Intel Xeon).", "RPBE single point on a slab, with a search for lower electronic states, 2 runs (110 to 151 atoms): 47 to 130 s each on 16 vCPUs (AMD EPYC).", "rev-vdW-DF2 force constants of an adsorbate by finite differences in the DFT code, 7 runs (151 atoms): 937 to 3,280 s each on 16 vCPUs (AMD EPYC, Intel Xeon)."]}